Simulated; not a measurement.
{"formula": "CoU2S5", "space_group": "C2/c", "property": "orbital make-up of the electronic states", "method": {"name": "r²SCAN, with Löwdin's projections of the states", "program": "our DFT code", "known_error": "In our tests on 61 crystals, our DFT code and VASP agreed within 0.05 eV on a centre and 1 point on a share nine times in ten, but another choice of orbitals often changes a share by 10 to 60% of itself, and typically moves a centre by 0.1 eV, or by 0.3 for an early metal's d and 0.7 for a metal's p."}, "notes": ["Our DFT code projects the states on free atoms' orbitals, made orthogonal by Löwdin's method, and our own script averages over energy, so counts and shares are approximate.", "A shell's centre is the mean energy of the middle 80% of its filled states, over all its element's atoms, and its marks are the means around their 10% and 90% points. Its count includes its share of the bonds, so a formally empty shell has one too.", "Energies are from the Fermi level, and states are counted down to −12 eV, or −17 for U 6d and S 3p. A shell may have gaps between its marks, so its centre is a mean and needn't be a level. Weight in a distant band can pull a mark far out, and the centre too.", "In reality the 5f states of U are much changed by spin–orbit coupling and by correlation, which are left out, so their figures are only a rough guide.", "Densities of states are of both spins, and are converged to about 5%, except beside narrow peaks and in dips. Those at the Fermi level are averaged over about 0.1 eV, so beside a steep edge they take in its tail.", "The rest of the states lies in shells that aren't named, such as most elements' outer s, or in no orbital, as between the atoms. Most metals' empty p shells aren't projected on, so their neighbours' counts and shares take in part of that weight.", "The d shell of U is wide enough to take in part of the neighbours' states, so its weight in the filled states and at the Fermi level can be too high.", "The remaining notes are on the crystal's structure and ground state.", "A partly filled 5f shell has several states in r²SCAN, and a calculation can end in one that is up to 0.1 eV per atom above the lowest, with another gap and another ranking of the magnetic orders.", "The ground state's moments on uranium are the spins alone, without the orbital moments that spin–orbit coupling brings. The real moments on uranium, and their order, may be quite different, or they may vanish.", "r²SCAN puts the filled 5f levels of uranium too high and the empty ones too low, which can close a gap, and then makes its magnetic order unreliable.", "r²SCAN can give a metal moments that are too large, or that the real one lacks, and can choose the wrong order."], "caution": "The crystal's structure or ground state is in some doubt; see the notes after the results.", "values": {"filled_shells": {"Co 3d": {"electrons_per_atom": 7.7, "centre_eV": -1.81, "lower_mark_eV": -4.2, "upper_mark_eV": -0.7}, "U 6d": {"electrons_per_atom": 2.4, "centre_eV": null, "lower_mark_eV": null, "upper_mark_eV": -2.1}, "U 5f": {"electrons_per_atom": 2.9, "centre_eV": -1.07, "lower_mark_eV": -3.3, "upper_mark_eV": -0.3}, "S 3p": {"electrons_per_atom": 4.4, "centre_eV": -3.49, "lower_mark_eV": -5.4, "upper_mark_eV": -1.5}}, "states_at_the_fermi_level_per_eV_per_atom": 0.17, "mean_states_per_eV_per_atom_in_ranges_from_the_fermi_level": {"−1.5 to 0 eV": 0.87, "−0.3 to 0 eV": 0.24, "0 to 0.3 eV": 0.38, "0 to 1.5 eV": 1.01}, "shares_at_the_fermi_level_percent": {"U 5f": 55, "S 3p": 21, "Co 3d": 16, "U 6d": 5, "the rest": 3}, "states_at_the_fermi_level_per_eV_per_atom_of_its_element": {"Co 3d": 0.22, "U 6d": 0.035, "U 5f": 0.39, "S 3p": 0.058}}, "structure": {"cell": {"a": 14.76, "b": 6.123, "c": 7.058, "beta": 97.91}, "sites": [["Co", "4c", 0.25, 0.25, 0], ["U", "8f", 0.1087, 0.2091, 0.5832], ["S", "4e", 0, 0.0887, 0.25], ["S", "8f", 0.0966, 0.3781, 0.9277], ["S", "8f", 0.2218, 0.0689, 0.3192]], "relaxed_in": "r²SCAN", "starting_structure": "a calculated one from the Materials Project"}, "ground_state": {"method": "r²SCAN", "program": "our DFT code", "energy_above_hull_meV_per_atom": 31, "magnetic_order": "ferromagnetic"}, "notes_on_the_results": {"notes": ["Part of U 6d lies far down, among the s bands, which pull its lower mark down to −13.1 eV, and can pull its centre too, which comes out at −5.62 eV, so neither is given as a value.", "Within 1.5 eV of the Fermi level the density of states, per eV and atom and averaged over about 0.1 eV, is highest (2.11) at the upper end of that range. Within 1.5 eV of the Fermi level it is lowest (0.15) at −0.10 eV.", "The remaining notes are on the crystal's structure and ground state.", "The ground state's bands, in r²SCAN, touch or overlap only slightly, and that functional can close a real gap.", "Spin–orbit coupling takes the ground state's density of states at the Fermi level from 0.17 to 0.25 per eV per atom."]}, "run_times": {"this_property": ["Our DFT code, r²SCAN single point with density of states (16 atoms, 245 k-points, 1,440-point k-mesh for the density of states, spin-polarised): 4.9 min on 16 vCPUs (AMD EPYC)."]}}